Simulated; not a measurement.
{"formula": "Mg6Pd5Sb", "space_group": "Immm", "property": "Bader charges", "method": {"name": "r²SCAN, with Bader's analysis of the density", "program": "our DFT code", "known_error": "In our tests on over 100 crystals, our DFT code's and VASP's mean charges of an element differed by 0.01 e in the median, and by about 0.3 e at most, in perchlorates, where our DFT code's match a calculation with all the electrons."}, "notes": ["Sites are numbered by element in the order of the structure's list, and are given only where an element's atoms differ by 0.05 e or more.", "A Bader charge is not an oxidation state: in a salt it's usually smaller, and in an alloy it also counts how the atoms share the space.", "Our own script averages the atoms' charges, and gives any maximum of the density on a bond between two like atoms of a non-metal or metalloid to those atoms.", "Electrons between the atoms, as in an electride, count as an atom's unless the density has a maximum there.", "The values leave out spin–orbit coupling."], "structure": {"cell": {"a": 4.415, "b": 6.837, "c": 13.38}, "sites": [["Mg", "4g", 0, 0.2213, 0], ["Mg", "8l", 0, 0.2652, 0.3267], ["Pd", "2b", 0, 0.5, 0.5], ["Pd", "4i", 0, 0, 0.169], ["Pd", "4j", 0.5, 0, 0.3374], ["Sb", "2c", 0.5, 0.5, 0]], "relaxed_in": "r²SCAN", "starting_structure": "a calculated one from the Alexandria database"}, "values": {"mean_charges_e": {"Mg": 1.58, "Pd": -1.64, "Sb": -1.32}, "charges_of_unlike_sites_e": {"Pd1": -1.66, "Pd2": -1.77, "Pd3": -1.49}, "mean_basin_volumes_Å3": {"Mg": 5.7, "Pd": 27.1, "Sb": 31.9}}, "ground_state": {"method": "r²SCAN", "program": "our DFT code", "energy_above_hull_meV_per_atom": 66, "magnetic_order": "none"}, "run_times": {"this_property": ["Our DFT code, r²SCAN single point with Bader charges (12 atoms, 432 k-points): 44 s on 4 vCPUs (Intel Xeon)."]}}